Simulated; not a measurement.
{"title": "an adsorbed RuO₃ taking F from the terrace, and leaving as RuO₃F, on Ru(0001) with 4 F on the cell's terrace", "sort": "a metal adatom's uptake of a ligand, and its desorption", "process": "chemical etching, by neutral molecules or atoms in a vacuum, with no ions, light or solvent", "equation": "*RuO₃ + *F → RuO₃F(g)", "notation": "A star marks an atom or group that is bound to the metal, and (g) one molecule in the gas. The adatom is written with every ligand that touches it, whether or not that also touches the terrace.", "surface": "Ru(0001), with one Ru adatom as *RuO₃, and 4 further F on the terrace in each cell (4.0 per nm²). A learned potential relaxed 240 arrangements, and DFT 3 of the lowest that have just those ligands on the adatom, a further F near it and a whole terrace. The lowest that kept those ligands and the terrace in DFT is used, and another form may be lower.", "series": [{"series": "A metal's adatom takes a ligand from the terrace and desorbs (the element that it takes: F; the atoms of that element that it already has: 0; its other ligands, which are O atoms: 3; the atoms of that element on the cell's terrace: 4)", "what_changes": "the metal and its face", "here": "Ru on Ru(0001)"}, {"series": "A metal's adatom takes a ligand from the terrace and desorbs (the metal and its face: Ru on Ru(0001); the atoms of that element that it already has: 0; its other ligands, which are O atoms: 3; the atoms of that element on the cell's terrace: 4)", "what_changes": "the element that it takes", "here": "F"}, {"series": "A metal's adatom takes a ligand from the terrace and desorbs (the metal and its face: Ru on Ru(0001); the element that it takes: F; the atoms of that element that it already has: 0; the atoms of that element on the cell's terrace: 4)", "what_changes": "its other ligands, which are O atoms", "here": 3}, {"series": "A metal's adatom takes a ligand from the terrace and desorbs (the metal and its face: Ru on Ru(0001); the element that it takes: F; the atoms of that element that it already has: 0; its other ligands, which are O atoms: 3)", "what_changes": "the atoms of that element on the cell's terrace", "here": 4}], "method": {"slab": "The slab was cut from the bulk crystal, with 4 atomic layers. The lowest 2 are held at the bulk's places. For this record DFT relaxed all but the 32 held atoms of the slab's 72 (Ru₆₅O₃F₄), in a periodic cell of 10.79 by 10.79 Å at 120° (1.01 nm²) that is 22.5 Å high.", "dft": "Plane-wave PAW DFT, with a cutoff of 570 eV (around which the plane waves fade out), a 3×3 mesh of k-points shifted from Γ by 0.5 and 0.5 of a step, Gaussian smearing of 0.2 eV and a dipole correction. Each gas is one molecule in a box, at the same cutoff. Structures were converged on r²SCAN+rVV10's own forces, to 0.03 eV/Å unless a doubt says otherwise, by our optimiser, in which a learned potential only chooses the next point. Each energy is then a single point with a search for lower electronic states, magnetic ones included. The values in rev-vdW-DF2 and RPBE are such single points on r²SCAN+rVV10's structures, and not those methods' own minima or saddles. RPBE has no dispersion term, so can put a state that dispersion binds, as it does a large adsorbed molecule, far too high.", "search": "Paths were searched with the potential PET-MAD (PET-MAD-S 1.6, learned from r²SCAN without spin), with D3(BJ) added. From 6 choices of reacting atoms it relaxed 389 poses with the bonds half made, tried to climb from 28 of them to saddles, and drove the bonds from 40 other starts, and found 34 paths, repeats included. The choices were of these sorts: with F pulled along the terrace; with F pulled off the terrace. 4 of the lowest paths were then tried in DFT. The record gives the lowest, preferring those without side reactions. Each saddle has a negative curvature in DFT, and was followed down on both sides. A lower path, or another reaction altogether, may exist. Beside those counts, a second search from 55 new starts, with another learned potential, offered DFT three further paths. The path that is given came from it. A further search with the first potential set a terrace's F down all around the group, and pulled it in from 6 places where it came to rest. That gave no path, or none that looked clearly better, for DFT to follow.", "zero_point_terms": "They are harmonic, from the vibrations of 8 atoms at and around the reacting bonds, with all the others held.", "warnings": "The optimiser's points go through the program's interface for dynamics, which can warn of a trajectory's energy whenever the search jumps to an unrelated structure. A real change of electronic state at a given structure shows against its single point, and is then listed as a doubt."}, "known_errors": ["This sort of step hasn't been checked against measurements. In a related check of 14 measured bonds of H, O, Cl and I atoms to metals, r²SCAN+rVV10 overbound by a mean 12% (28% in the four with a halogen), where RPBE erred by 5%.", "In 25 such steps whose site and path were searched again, from other seeds and harder, the barrier moved by a mean 0.09 eV (16%). It fell by 0.1 to 0.2 eV in four, and rose by 0.1 to 0.5 eV in six. ", "Energies are electronic ones, extrapolated to no smearing, with no zero-point, thermal or entropy terms and no spin–orbit coupling. They hold for this slab and coverage, and the slab's size wasn't varied for this case.", "The adatom stands for one that a step edge, an ion or earlier etching has supplied, and the cost of making it isn't included. Real metals often etch through a thicker reacted layer, or as dimers and trimers, which weren't calculated."], "doubts": ["The leaving molecule has an open shell, for which semilocal DFT without spin–orbit coupling is less sure. That bears only on the energies to the gas.", "Some of these results are doubtful; see the notes after them."], "reacting_bonds": {"mechanism_searched": "The adatom binds one more F, which may also stay bound to the terrace. The path ends at the adsorbed RuO₃F, if that has a minimum, and the desorption is then given only as an energy.", "bonds_to_form": ["Ru65–F70"], "bonds_free_to_break_or_stay": ["Ru60–F70", "Ru64–F70"]}, "outcome": "Two saddles were found on the path. The step's largest rise is from the surface before the step to the products apart. Another ligand's bond also changes on the way, so the path isn't that of this uptake alone. The barrier counts from before a move of 1.6 Å to the path's start, whose own saddle wasn't located. At the path's end the new ligand is on 1 terrace atom.", "values": [{"quantity": "barrier, on a path with further reactions", "definition": "The energy of saddle 2 less that of the surface before the step. It's the path's largest rise from a minimum to a later saddle. The path itself starts 0.12 eV above the latter, and no barrier between those two was calculated.", "eV": {"r²SCAN+rVV10": 0.52, "rev-vdW-DF2": 0.46, "RPBE": 0.6}, "agreement": "The slab's 2 methods with dispersion span 0.06 eV, or 12% of r²SCAN+rVV10's value.", "zero_point_term_to_add_eV": {"r²SCAN+rVV10": -0.02}}, {"quantity": "reverse barrier, with further reactions", "definition": "The energy of saddle 2 less that of the path's end. It's the largest such rise on the way back from the path's end, from a minimum that has the new bond, and before any clearly lower one that lacks it. It isn't that of the equation as written, since other bonds have changed too (in the path's end, Ru65–O66 parted).", "eV": {"r²SCAN+rVV10": 0.25, "rev-vdW-DF2": 0.21, "RPBE": 0.23}, "agreement": "The slab's 2 methods with dispersion span 0.04 eV, or 16% of r²SCAN+rVV10's value.", "zero_point_term_to_add_eV": {"r²SCAN+rVV10": -0.01}}, {"quantity": "largest rise", "definition": "Each method's own largest rise from one state to a later one, between the reactants and the products, among the states that it calculated. In r²SCAN+rVV10 it's from the surface before the step to the products apart.", "eV": {"r²SCAN+rVV10": 6.04, "rev-vdW-DF2": 5.36, "RPBE": 3.67}, "agreement": "The slab's 2 methods with dispersion span 0.68 eV, or 11% of r²SCAN+rVV10's value.", "zero_point_term_to_add_eV": {"r²SCAN+rVV10": -0.03}}, {"quantity": "reaction energy", "definition": "The energy of the products apart less that of the surface before the step. It's negative where the step releases energy. The surface after is the lowest of 3 relaxed forms.", "eV": {"r²SCAN+rVV10": 6.04, "rev-vdW-DF2": 5.36, "RPBE": 3.67}, "agreement": "The slab's 2 methods with dispersion agree on the sign, and span 0.68 eV, or 11% of r²SCAN+rVV10's value. RPBE, without dispersion, has the same sign as r²SCAN+rVV10.", "zero_point_term_to_add_eV": {"r²SCAN+rVV10": -0.03}}, {"quantity": "reaction energy before anything leaves, with further reactions", "definition": "The energy of the path's end less that of the surface before the step. The path's end may not be the adsorbed product's lowest form. It isn't that of the equation as written, since other bonds have changed too (in the path's end, Ru65–O66 parted).", "eV": {"r²SCAN+rVV10": 0.27, "rev-vdW-DF2": 0.25, "RPBE": 0.37}, "agreement": "The slab's 2 methods with dispersion agree on the sign, and span 0.02 eV, or 7% of r²SCAN+rVV10's value. RPBE, without dispersion, has the same sign as r²SCAN+rVV10.", "zero_point_term_to_add_eV": {"r²SCAN+rVV10": -0.01}}, {"quantity": "desorption energy of what leaves, with further reactions", "definition": "The energy of the products apart less that of the path's end. It includes the surface's relaxation afterwards, and no barrier to it was searched for. The path's end may not be the adsorbed product's lowest form. It isn't that of the equation as written, since other bonds have changed too (in the path's end, Ru65–O66 parted).", "eV": {"r²SCAN+rVV10": 5.77, "rev-vdW-DF2": 5.11, "RPBE": 3.3}, "agreement": "The slab's 2 methods with dispersion agree on the sign, and span 0.66 eV, or 11% of r²SCAN+rVV10's value. RPBE, without dispersion, has the same sign as r²SCAN+rVV10.", "zero_point_term_to_add_eV": {"r²SCAN+rVV10": -0.01}}, {"quantity": "reaction energy to the lowest adsorbed product found", "definition": "The energy of the lowest adsorbed product found, less that of the surface before the step. It came from a later check, which compared the minima that DFT had already met with any new ones that a learned potential proposed and DFT relaxed. No path to it is given. In it the adatom is on 3 terrace atoms, and has F at 1.85 Å (clear of the terrace), O at 2.05 Å (on 2 terrace atoms), O at 2.06 Å (on 2 terrace atoms) and O at 2.08 Å (on 3 terrace atoms).", "eV": {"r²SCAN+rVV10": 0.41, "rev-vdW-DF2": 0.32, "RPBE": 0.49}, "agreement": "The slab's 2 methods with dispersion agree on the sign, and span 0.09 eV, or 22% of r²SCAN+rVV10's value. RPBE, without dispersion, has the same sign as r²SCAN+rVV10."}, {"quantity": "desorption energy from the lowest adsorbed product found", "definition": "The energy of the products apart less that of this adsorbed product. No barrier to it was searched for.", "eV": {"r²SCAN+rVV10": 5.63, "rev-vdW-DF2": 5.04, "RPBE": 3.18}, "agreement": "The slab's 2 methods with dispersion agree on the sign, and span 0.59 eV, or 10% of r²SCAN+rVV10's value. RPBE, without dispersion, has the same sign as r²SCAN+rVV10."}], "notes": ["Where two minima follow each other on the path, the saddle between them wasn't located. They can differ in conformation or in bonding.", "In the surface after the step the other adsorbed F atoms are in the lowest arrangement that was relaxed for this record, so the energies to the gas include their rearranging.", "In rev-vdW-DF2 the atoms' moments differ much from r²SCAN+rVV10's in the path's end."], "states": {"about": "All of these are r²SCAN+rVV10's, unless a key names another method. An atom's number is its place in the cell, and a bonded neighbour is any atom within about 1.3 times the sum of the covalent radii, which at a saddle can be a mere contact. Energies count from the surface before the step, with any arriving gas far away. An imaginary wavenumber is from DFT's curvature along a direction that the optimiser's model gave, so its size is a lower limit. Atoms' moments are Hirshfeld's. Where a molecule has no bound empty level, its LUMO is a state of its box. A d band's centre is taken from 10 eV below the Fermi level to 5 eV above. The dipole is the whole cell's, and is positive where its positive end is on top.", "in_order": [{"state": "the surface before the step", "is": "a minimum", "energy_eV": 0.0, "lengths_Å": {"Ru65–F70": 4.16, "Ru60–F70": 2.3, "Ru64–F70": 2.21}, "bonded_neighbours_Å": {"Ru60": "F70 2.30, 9 Ru at 2.55 to 2.73", "Ru64": "F70 2.21, 9 Ru at 2.55 to 2.75", "Ru65": "O67 1.80, O66 1.80, O68 1.80, Ru50 2.55, Ru54 2.56, Ru55 2.56", "F70": "Ru64 2.21, Ru59 2.22, Ru60 2.30"}, "bader_charges_e": {"Ru60": 0.16, "Ru64": 0.18, "Ru65": 1.32, "F70": -0.66}, "work_function_eV": 5.73, "d_band_centres_from_the_fermi_level_eV": {"Ru60": -1.79, "Ru64": -1.8, "Ru65": -2.45}, "dipole_e_Å": -0.36}, {"state": "the path's start", "is": "a minimum", "energy_eV": 0.12, "lengths_Å": {"Ru65–F70": 5.36, "Ru60–F70": 2.26, "Ru64–F70": 2.27}, "other_bonds_since_the_reactants": "Ru61–F70 formed, and Ru59–F70 parted"}, {"state": "saddle 1", "is": "a saddle", "energy_eV": 0.15, "lengths_Å": {"Ru65–F70": 5.0, "Ru60–F70": 2.17, "Ru64–F70": 2.15}, "angles_deg": {"Ru60–F70–Ru65": 67, "Ru64–F70–Ru65": 105}, "imaginary_wavenumber_per_cm": 80, "bonded_neighbours_Å": {"Ru60": "F70 2.17, 9 Ru at 2.56 to 2.73", "Ru64": "F70 2.15, 9 Ru at 2.55 to 2.76", "Ru65": "O66 1.80, O67 1.80, O68 1.80, Ru50 2.55, Ru55 2.56, Ru54 2.56", "F70": "Ru64 2.15, Ru60 2.17"}, "bader_charges_e": {"Ru60": 0.2, "Ru64": 0.2, "Ru65": 1.32, "F70": -0.65}, "work_function_eV": 5.74, "dipole_e_Å": -0.36, "other_bonds_since_the_reactants": "Ru59–F70 parted"}, {"state": "intermediate 1", "is": "a minimum", "energy_eV": 0.0, "lengths_Å": {"Ru65–F70": 4.16, "Ru60–F70": 2.3, "Ru64–F70": 2.21}}, {"state": "intermediate 2", "is": "a minimum", "energy_eV": 0.2, "lengths_Å": {"Ru65–F70": 3.34, "Ru60–F70": 3.29, "Ru64–F70": 3.14}}, {"state": "saddle 2", "is": "a saddle", "energy_eV": 0.52, "lengths_Å": {"Ru65–F70": 2.15, "Ru60–F70": 3.31, "Ru64–F70": 3.51}, "angles_deg": {"Ru60–F70–Ru65": 91, "Ru64–F70–Ru65": 134}, "imaginary_wavenumber_per_cm": 101, "bonded_neighbours_Å": {"Ru60": "9 Ru at 2.57 to 2.71", "Ru64": "9 Ru at 2.54 to 2.73", "Ru65": "O68 1.84, O67 1.85, O66 2.05, F70 2.15, Ru55 2.44, Ru54 2.52, Ru50 3.04, Ru59 3.13", "F70": "Ru59 2.05, Ru65 2.15"}, "bader_charges_e": {"Ru60": 0.11, "Ru64": 0.01, "Ru65": 1.33, "F70": -0.67}, "work_function_eV": 5.82, "dipole_e_Å": -0.4, "other_bonds_since_the_reactants": "Ru59–Ru65 formed"}, {"state": "the path's end", "is": "a minimum", "energy_eV": 0.27, "lengths_Å": {"Ru65–F70": 2.13, "Ru60–F70": 3.33, "Ru64–F70": 3.8}, "bonded_neighbours_Å": {"Ru60": "O66 2.05, 9 Ru at 2.56 to 2.72", "Ru64": "9 Ru at 2.54 to 2.75", "Ru65": "O68 1.83, O67 1.83, F70 2.13, Ru55 2.52, Ru54 2.53, Ru50 2.73", "F70": "Ru59 2.12, Ru65 2.13"}, "bader_charges_e": {"Ru60": 0.24, "Ru64": 0.0, "Ru65": 1.17, "F70": -0.67}, "moments_muB": {"cell": 1.01, "Ru60": -0.01, "Ru64": -0.01, "Ru65": 0.92, "F70": 0.03}, "work_function_eV": 5.75, "dipole_e_Å": -0.36, "other_bonds_since_the_reactants": "Ru56–O66 and Ru60–O66 formed, and Ru65–O66 parted"}, {"state": "the surface after the step", "is": "a minimum", "bonded_neighbours_Å": {"Ru60": "F69 2.22, 9 Ru at 2.56 to 2.75", "Ru64": "F69 2.26, 9 Ru at 2.57 to 2.72"}, "bader_charges_e": {"Ru60": 0.16, "Ru64": 0.13}, "work_function_eV": 5.48, "dipole_e_Å": -0.19}, {"state": "the leaving gas", "is": "a molecule of RuO₃F", "lengths_Å": {"Ru65–F70": 1.84}, "bonded_neighbours_Å": {"Ru65": "O66 1.68, O68 1.68, O67 1.71, F70 1.84", "F70": "Ru65 1.84"}, "bader_charges_e": {"Ru65": 2.31, "F70": -0.52}, "moments_muB": {"molecule": 1.0, "Ru65": 0.48, "O67": 0.42}, "homo_lumo_gap_eV": {"r²SCAN+rVV10": 0.75}}]}, "structures": {"about": "Positions in Å of the reacting groups and the atoms that hold them, with the vacuum along +z. The minima and saddles are r²SCAN+rVV10's. The slab is periodic in its plane, so two bonded atoms may be printed a cell apart.", "the path's start": "Ru50 -0.11 3.05 12.40; Ru54 2.81 3.07 12.38; Ru55 1.35 5.58 12.39; Ru56 0.00 7.80 12.29; Ru59 4.08 5.46 12.29; Ru60 2.72 7.80 12.30; Ru61 -1.34 0.72 12.30; Ru64 5.35 7.79 12.29; Ru65 1.34 3.89 14.31; O66 1.35 5.70 14.39; O67 2.91 3.01 14.37; O68 -0.22 2.98 14.38; F70 4.04 8.61 13.95", "saddle 1": "Ru50 -0.11 3.05 12.39; Ru54 2.80 3.06 12.39; Ru55 1.35 5.57 12.39; Ru56 0.00 7.79 12.30; Ru59 4.08 5.45 12.28; Ru60 2.73 7.80 12.30; Ru61 -1.34 0.74 12.28; Ru64 5.34 7.79 12.30; Ru65 1.34 3.89 14.32; O66 1.34 5.69 14.39; O67 2.91 3.01 14.38; O68 -0.21 2.96 14.38; F70 4.05 8.07 14.00", "saddle 2": "Ru50 -0.03 3.13 12.41; Ru54 2.79 3.07 12.42; Ru55 1.35 5.59 12.25; Ru56 0.01 7.76 12.30; Ru59 4.07 5.48 12.33; Ru60 2.69 7.79 12.32; Ru61 -1.32 0.78 12.31; Ru64 5.38 7.80 12.29; Ru65 1.91 4.45 14.34; O66 1.38 6.40 14.00; O67 2.98 2.94 14.33; O68 0.28 3.62 14.26; F70 3.82 5.44 14.36", "the path's end": "Ru50 -0.04 3.12 12.43; Ru54 2.80 3.03 12.33; Ru55 1.34 5.59 12.31; Ru56 0.05 7.75 12.33; Ru59 4.03 5.45 12.37; Ru60 2.65 7.79 12.35; Ru61 -1.34 0.74 12.30; Ru64 5.35 7.78 12.29; Ru65 1.66 4.10 14.32; O66 1.32 7.06 13.73; O67 2.87 2.73 14.23; O68 0.00 3.34 14.39; F70 3.43 5.27 14.40"}, "notes_on_the_results": {"doubts": ["The single point of the lowest adsorbed product has a force of 0.16 eV/Å, where the run that made its structure had 0.03. That run had no spin, and the single point has moments.", "By the path's end, Ru65–O66 parted too. The equation doesn't show that, and the energies include it.", "A lower electronic state turned up at the path's end, and was relaxed there. The path itself was followed in a higher one.", "Another proposed path, which might be lower, came to nothing in DFT. The path has a hump, at which no saddle was found."]}, "run_times": ["search for an adatom's site with the learned potential PET-MAD and D3(BJ), 2 runs (72 atoms): 782 to 1,205 s each on 16 vCPUs (AMD EPYC).", "r²SCAN+rVV10 relaxation, with the learned potential PET-MAD choosing the steps, 12 runs (67 to 72 atoms): 140 to 2,024 s each on 16 vCPUs (AMD EPYC, AMD EPYC 9755, Intel Xeon).", "r²SCAN+rVV10 single point, with a search for lower electronic states, 18 runs (67 to 72 atoms): 780 to 3,347 s each on 16 vCPUs (AMD EPYC, AMD EPYC 9755, Intel Xeon).", "r²SCAN+rVV10 relaxations of a molecule in the DFT code, from several shapes and spins (5 atoms): 1,970 s on 8 vCPUs (Intel Xeon).", "starts for a second search with the learned potential PET-MAD and D3(BJ), 2 runs (72 atoms): 239 to 484 s each on 8 vCPUs (AMD EPYC).", "searches for saddles and their ends with a learned potential, and not DFT, 2 runs (72 atoms): 33 to 34 s each on one shared H100.", "single points on a second search's paths with the learned potential PET-MAD and D3(BJ), 2 runs (72 atoms): 79 to 81 s each on 4 vCPUs (AMD EPYC, Intel Xeon).", "search for the step's paths with the learned potential PET-MAD and D3(BJ), 2 runs (72 atoms): 1,012 to 1,256 s each on 16 vCPUs (AMD EPYC).", "r²SCAN+rVV10 search for saddles and their ends in the DFT code, with the learned potential PET-MAD choosing the steps (72 atoms): 34,393 s on 16 vCPUs (Intel Xeon).", "relaxations with the learned potential PET-MAD and D3(BJ) (67 atoms): 352 s on 8 vCPUs (AMD EPYC).", "r²SCAN+rVV10 relaxation of a molecule in the DFT code, with the learned potential PET-MAD choosing the steps, 2 runs (5 atoms): 151 to 272 s each on 8 vCPUs (AMD EPYC, Intel Xeon).", "r²SCAN+rVV10 single point of a molecule in the DFT code, with a search for lower electronic states, 2 runs (5 atoms): 90 to 93 s each on 8 vCPUs (AMD EPYC, Intel Xeon).", "rev-vdW-DF2 single point of a molecule in the DFT code, with a search for lower electronic states (5 atoms): 40 s on 8 vCPUs (AMD EPYC).", "RPBE single point of a molecule in the DFT code, with a search for lower electronic states (5 atoms): 40 s on 8 vCPUs (AMD EPYC).", "rev-vdW-DF2 single point, with a search for lower electronic states, 2 runs (72 atoms): 373 to 659 s each on 16 vCPUs (AMD EPYC, AMD EPYC 9755).", "RPBE single point, with a search for lower electronic states, 2 runs (72 atoms): 298 to 646 s each on 16 vCPUs (AMD EPYC, AMD EPYC 9755).", "rev-vdW-DF2 single points on 4 structures in the DFT code, with a search for lower electronic states (72 atoms): 1,284 s on 16 vCPUs (AMD EPYC).", "RPBE single points on 4 structures in the DFT code, with a search for lower electronic states (72 atoms): 3,720 s on 16 vCPUs (Intel Xeon).", "r²SCAN+rVV10 force constants by finite differences in the DFT code, 5 runs (67 to 72 atoms): 1,215 to 5,223 s each on 16 vCPUs (Intel Xeon).", "r²SCAN+rVV10 force constants by finite differences in the DFT code (5 atoms): 393 s on 8 vCPUs (AMD EPYC).", "search for paths from an adatom's other sides with the learned potential PET-MAD and D3(BJ) (72 atoms): 718 s on 16 vCPUs (AMD EPYC)."]}